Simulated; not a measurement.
{"formula": "YGa3(BO3)4", "space_group": "R32", "property": "relaxed structure and formation energy", "method": {"name": "r²SCAN", "program": "dft", "known_error": "On oxides and halides in our tests, it missed measured formation enthalpies by 0.07 eV per atom and volumes by 1% on average. Its competing phases and elements may have used any of our builds. Put on one zero, their energies agreed within 0.13 meV per atom in nine of ten, but about one magnetic run in fifty ended in another state."}, "notes": ["A learned potential took the relaxation's first steps, and DFT finished it. No distortion of lower symmetry was looked for, except any that an order of spins or orbitals brings, so the crystal may be unstable against one.", "The hull is built from a list of measured and predicted phases of these elements, in the same method. Most of those were relaxed by a learned potential and then loosely by DFT, which in a few left the potential's cell as it was.", "In our tests the cohesive energies of 22 transition metals missed by 0.4 eV per atom on average, and a compound carries its elements' errors in proportion.", "A label such as B1 counts that element's sites, in the structure's order.", "Our list of phases has no other structure of this formula, so none was compared.", "The relaxed crystal is itself among the listed phases, one from the Materials Project.", "The gap in r²SCAN is typically 20 to 30% too narrow, by our tests."], "structure": {"cell": {"a": 9.45, "c": 7.433}, "sites": [["Y", "3a", 0, 0, 0], ["Ga", "9d", 0.5511, 0, 0], ["B", "3b", 0, 0, 0.5], ["B", "9e", 0.4465, 0, 0.5], ["O", "9e", 0.5919, 0, 0.5], ["O", "9e", 0.8543, 0, 0.5], ["O", "18f", 0.0272, 0.2123, 0.1832]], "relaxed_in": "r²SCAN", "before_relaxation": {"source": "a calculated one from the Materials Project", "space_group": "R32", "cell": {"a": 9.561, "c": 7.52}, "sites": [["Y", "3a", 0, 0, 0], ["Ga", "9d", 0.5464, 0, 0], ["B", "3b", 0, 0, 0.5], ["B", "9e", 0.4517, 0, 0.5], ["O", "9e", 0.5957, 0, 0.5], ["O", "9e", 0.8551, 0, 0.5], ["O", "18f", 0.0218, 0.208, 0.1841]]}}, "values": {"formation_energy_eV_per_atom": -2.597, "energy_above_hull_meV_per_atom": 5, "cohesive_energy_eV_per_atom": 6.17, "band_gap_eV": 5.55, "gap_is_direct": false, "least_direct_gap_eV": 5.84, "density_g_per_cm3": 4.62, "volume_Å3_per_atom": 9.58, "magnetic_order": "none", "dimensions_of_bonding": 3, "is_polar": false, "nearest_neighbours_Å": {"B–O": 1.37, "Ga–O": 1.93, "Y–O": 2.33}, "neighbours": {"Y": "6 O at 2.33 Å [distorted YO₆ trigonal prism; 6 more O at 3.12 Å]", "Ga": "6 O (2 at 1.93, 2 at 1.98 and 2 at 2.00 Å) [GaO₆ octahedron, angles 77 to 101°]", "B1 and B2": "3 O at 1.37 to 1.38 Å", "O1 and O2": "1 B at 1.37 to 1.38 Å and 2 Ga at 1.98 to 2.00 Å", "O3": "1 B at 1.37 Å, 1 Ga at 1.93 Å (B–O–Ga 131°) and 1 Y at 2.33 Å"}, "shortest_distances_of_other_pairs_Å": {"Ga–Ga": 3.12, "Y–Ga": 3.72}, "lowest_mixture_of_other_formulas": [{"formula": "GaBO3", "space_group": "R-3c", "share_of_atoms": 0.75, "formation_energy_eV_per_atom": -2.343, "structure_is_from": "the Materials Project"}, {"formula": "YBO3", "space_group": "Cmcm", "share_of_atoms": 0.25, "formation_energy_eV_per_atom": -3.377, "structure_is_from": "the Materials Project"}], "energy_above_that_mixture_meV_per_atom": 5}, "notes_on_the_results": {"notes": ["Through its 6 O, Y shares corners with 6 Ga and 6 B. Through its 6 O, Ga shares edges with 2 Ga, and corners with 2 Y and 6 B. Through its 3 O, B1 shares corners with 6 Ga. Through its 3 O, B2 shares corners with 2 Y and 4 Ga.", "The formation energy is relative to hcp Y (ferromagnetic in r²SCAN, unlike the real metal; the moments lower that metal by about 40 meV per Y atom), α-Ga, α-rhombohedral B and O₂ molecules.", "No moments survive from a start with parallel spins.", "The band gap is indirect, from the zone-boundary point k = (0, 1, 0.5) to Γ. The least direct gap lies at a point near k = (0.04, 0, 0.67). Here k is in the reciprocal axes of the conventional cell."]}, "run_times": {"relaxation_and_ground_state": ["r²SCAN single point, 2 runs (20 atoms): 11 s (208 k-points) and 19 s (54 k-points, spin-polarised) on 4 vCPUs.", "r²SCAN relaxation (20 atoms, 54 k-points, 5 steps): 17 s on 4 vCPUs (Intel Xeon).", "r²SCAN single point with band energies, 3 runs (20 atoms, 54 k-points): from 13 s (bands at 24 k-points) to 21 s (bands at 18 k-points) on 4 vCPUs, summing to 51 s.", "Together these used 6.5 vCPU-minutes."]}}